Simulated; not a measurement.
{"reaction": "Ir(EtCp)(CO)2 → Ir(CO)2 + EtCp", "what": "Loss of EtCp from dicarbonyl(ethylcyclopentadienyl)iridium as a radical, in the gas", "ligands": {"EtCp": "ethylcyclopentadienyl", "CO": "carbonyl"}, "about": "Each species is calculated as one uncharged molecule in vacuum, in its lowest form found, whatever its form in a real solid, liquid or vapour. Molecules are chosen to fill series, and some have never been made.", "series": ["Loss of X from Ir(CO)2X as a radical, in the gas"], "method": {"program": "The DFT code, in Gaussian basis sets, with all electrons and scalar relativity (X2C).", "structures": "Shapes, conformers and spins were searched with the learned potential OrbMol-v2. The lowest few of each spin were then relaxed in PBE0-D3(BJ), which also gave the harmonic vibrations. That used x2c-TZVPPall on C and H, and the energies' basis on other atoms.", "energies": "Single points on those structures, each with a search for lower electronic states, in x2c-TZVPPall (quadruple zeta from K on) with added diffuse functions, and with no counterpoise correction. Open shells are unrestricted, and so is a singlet where that lowers it. Each species has the spin that is lowest in ωB97M-V, which is the main method. ωB97M(2) is a double hybrid. Its second-order term can fail badly for a partly filled d shell, above all in the first row.", "CCSD(T)": "On restricted Hartree–Fock orbitals, in x2c-TZVPPall, plus MP2's change on going to x2c-QZVPPall with added diffuse functions. Hf to Hg instead have cc-pwCVTZ-PP and cc-pwCVQZ-PP, with core potentials. The valence is correlated, with any shells just under it, and the rest is frozen. It isn't extrapolated to a complete basis.", "thermal_terms": "An ideal gas at 1 bar, of rigid rotors with PBE0-D3(BJ)'s unscaled harmonic vibrations. The entropy of modes under about 100 cm⁻¹ is damped by Grimme's formula. Only one conformer counts, so entropies and free energies of floppy molecules are rough. All the methods share these terms, and the spin–orbit shift.", "charges_and_bond_orders": "Intrinsic charges and spin populations come from the DFT code's own form of intrinsic atomic orbitals, and bond orders are Wiberg–Mayer indices in similar orbitals.", "spin_orbit_coupling": "Its shift is that of self-consistent two-component PBE0, in a triple-zeta basis with spin–orbit core potentials on heavy atoms. A light degenerate radical has its first-order lowering instead, and a free F, Cl or Br atom has its hydride's shift plus that lowering (an atom's from the DFT code's built-in PBE atom)."}, "check_against_measurements": "This reaction counts as unchecked, as the check had too few cases like it. On 30 measured transition metals' bond enthalpies (nearly all to F, Cl or methyl, and none of them to Zr or Hf), ωB97M-V is off by a mean of 18 kJ/mol (4.8%), and passes the marks that were set beforehand.", "check_of_the_search": "Of 139 random reactions that were searched again, with 2.5 times the effort and other random starts, 0 of 263 species and 2 of 32 saddles came out over 4 kJ/mol lower. The largest fall in a barrier was 41 kJ/mol (13%). The reaction enthalpies moved by a mean of 0.1 kJ/mol (0.04%). That leaves out 1 whose repeat hadn't ended.", "doubts": ["Some of these results are doubtful; see the notes after them."], "products_less_reactants": {"enthalpy_at_298_K_kJ_per_mol": {"ωB97M-V": 381.2, "PBE0-D3(BJ)": 389.6, "r²SCAN-D4": 381.3, "ωB97M(2)": 429.5, "CCSD(T)": 400.1}, "agreement": "The 5 values agree on its sign. They span 48 kJ/mol, or 13% of ωB97M-V's.", "its_parts_kJ_per_mol": {"ωB97M-V electronic energy": 423.4, "spin–orbit shift": -29.4, "PBE0-D3(BJ) zero-point energy": -16.6, "heating to 298 K": 3.8}, "PBE0-D3(BJ)_entropy_at_298_K_J_per_mol_K": 187, "ωB97M-V_Gibbs_energy_at_1_bar_kJ_per_mol": {"298 K": 326, "500 K": 287, "700 K": 248}, "D3(BJ)_dispersion's_part_of_PBE0's_value_kJ_per_mol": 19.9}, "the_broken_bond_in_PBE0-D3(BJ)": {"ligand": "EtCp", "binds": "by 5 of its 5 possible donor atoms", "distances_Å": {"Ir–C": [2.237, 2.238, 2.275, 2.284, 2.295]}, "sum_of_those_bonds'_orders": 1.05, "ligand's_intrinsic_charge_e": -0.35, "ligand's_Bader_charge_e": -0.15, "electronic_energy_to_part_the_unrelaxed_fragments_kJ_per_mol": 514, "their_relaxation_afterwards_kJ_per_mol": {"the rest": -61, "the ligand": -21}}, "ceilings_on_the_rate": {"method": "A rough ceiling, as no path was searched: the equilibrium constant, times the rate at which the two products would rejoin if every collision of hard spheres 5 Å across did so, and at most kT/h. A barrier to rejoining, a change of spin or the need to line up makes the real rate lower, perhaps by powers of ten. It's the forward rate alone, in the high-pressure limit, so a small molecule at a reactor's pressure can be far slower, and a surface far faster. The rates aren't checked against measurements, and an error of 10 kJ/mol changes one 8-fold at 300 °C. The methods share their entropies, whose error can be tenfold too, and isn't in the spread.", "200 °C": {"log10_of_the_rate_per_s": {"ωB97M-V": -22.6, "PBE0-D3(BJ)": -23.5, "r²SCAN-D4": -22.6, "ωB97M(2)": -27.9, "CCSD(T)": -24.7}, "spread_across_methods_in_powers_of_ten": 5.3, "in_ωB97M-V": {"set_by": "the products' parting", "ΔH_kJ_per_mol": 381, "log10_of_the_prefactor_of_exp(−ΔH/RT)_per_s": 19.5}}, "300 °C": {"log10_of_the_rate_per_s": {"ωB97M-V": -15.2, "PBE0-D3(BJ)": -16.0, "r²SCAN-D4": -15.2, "ωB97M(2)": -19.6, "CCSD(T)": -17.0}, "spread_across_methods_in_powers_of_ten": 4.4, "in_ωB97M-V": {"set_by": "the products' parting", "ΔH_kJ_per_mol": 381, "log10_of_the_prefactor_of_exp(−ΔH/RT)_per_s": 19.5}}, "400 °C": {"log10_of_the_rate_per_s": {"ωB97M-V": -10.1, "PBE0-D3(BJ)": -10.7, "r²SCAN-D4": -10.1, "ωB97M(2)": -13.8, "CCSD(T)": -11.5}, "spread_across_methods_in_powers_of_ten": 3.7, "in_ωB97M-V": {"set_by": "the products' parting", "ΔH_kJ_per_mol": 380, "log10_of_the_prefactor_of_exp(−ΔH/RT)_per_s": 19.4}}}, "species": [{"species": "Ir(EtCp)(CO)2", "name": "dicarbonyl(ethylcyclopentadienyl)iridium", "formula": "C9H9IrO2", "spin": "singlet", "spins_tried": ["singlet", "triplet"], "starts_relaxed": {"by the learned potential": 38, "by DFT, until clearly higher": 6}, "in_PBE0-D3(BJ)": {"bonds_to_the_centre": [{"ligand": "EtCp", "count": 1, "binds": "by 5 of its 5 possible donor atoms", "distances_Å": {"Ir–C": [2.237, 2.238, 2.275, 2.284, 2.295]}, "sum_of_those_bonds'_orders": 1.05, "ligand's_intrinsic_charge_e": -0.35}, {"ligand": "CO", "count": 2, "distances_Å": {"Ir–C": 1.843}, "bond_order": 1.13, "relaxed_force_constant_N_per_m": 441, "ligand's_intrinsic_charge_e": -0.13}], "angles_degrees": {"C–Ir–C": [88], "C–Ir–EtCp": [136]}, "centre's_charge_e": {"intrinsic": 0.62, "Bader": 0.54}, "dipole_moment_D": 4.15, "highest_filled_level_eV": -5.92, "orbital_gap_eV": 5.21, "zero_point_energy_kJ_per_mol": 415.8, "entropy_at_298_K_J_per_mol_K": 467, "strongest_harmonic_infrared_bands_[cm⁻¹,km/mol]": [[580, 33], [625, 25], [2069, 960], [2132, 951], [3133, 46]], "atoms_Å": "Ir 0.000 0.000 0.000; C 0.164 -2.276 0.105; C -1.117 -1.919 0.584; C -2.443 -2.361 0.059; C -2.494 -2.545 -1.447; C -0.909 -1.082 1.735; C 0.483 -0.974 1.998; C 1.148 -1.668 0.952; H 0.371 -2.886 -0.759; H -3.199 -1.636 0.371; H -2.706 -3.303 0.555; H -3.491 -2.854 -1.764; H -1.791 -3.311 -1.781; H -2.239 -1.614 -1.956; H -1.698 -0.651 2.332; H 0.944 -0.437 2.809; H 2.216 -1.764 0.839; C 1.194 0.785 -1.164; O 1.942 1.266 -1.888; C -1.155 1.389 -0.353; O -1.884 2.250 -0.562"}}, {"species": "Ir(CO)2", "name": "dicarbonyliridium", "formula": "C2IrO2", "spin": "doublet", "⟨S²⟩_in_ωB97M-V": 0.754, "starts_relaxed": {"by the learned potential": 16, "by DFT, until clearly higher": 6}, "in_PBE0-D3(BJ)": {"bonds_to_the_centre": [{"ligand": "CO", "count": 2, "distances_Å": {"Ir–C": 1.907}, "bond_order": 0.9, "relaxed_force_constant_N_per_m": 294, "ligand's_intrinsic_charge_e": -0.01}], "angles_degrees": {"C–Ir–C": [180]}, "centre's_charge_e": {"intrinsic": 0.02, "Bader": 0.24}, "centre's_intrinsic_spin_population": 1.06, "dipole_moment_D": 0.0, "highest_filled_level_eV": -6.59, "orbital_gap_eV": 3.29, "zero_point_energy_kJ_per_mol": 42.4, "entropy_at_298_K_J_per_mol_K": 309, "strongest_harmonic_infrared_bands_[cm⁻¹,km/mol]": [[419, 161], [2113, 2260]], "atoms_Å": "Ir 0.000 0.000 0.000; C -1.595 0.411 0.961; O -2.544 0.655 1.533; C 1.595 -0.411 -0.962; O 2.544 -0.655 -1.534"}}, {"species": "EtCp", "name": "ethylcyclopentadienyl radical", "formula": "C7H9", "smiles": "CCC1=CC=C[CH]1", "spin": "doublet", "⟨S²⟩_in_ωB97M-V": 0.765}], "notes_on_the_results": {"doubts": ["The reaction energy by ωB97M(2) lies 40 kJ/mol outside the range of ωB97M-V, PBE0-D3(BJ) and r²SCAN-D4. Either side may be wrong, as where one determinant describes a species badly.", "Ir(CO)2 has a degenerate ground state, whose spin–orbit lowering (about 42 kJ/mol to first order) is treated only roughly, and may be missed in part or wholly. Every method shares that error."]}, "run_times": ["search over shapes, conformers and spins, with the learned potential OrbMol-v2, 3 runs (5 to 21 atoms): 24 to 235 s each on 4 vCPUs (AMD EPYC).", "PBE0-D3(BJ) relaxations and vibrations, in the DFT code (21 atoms): 932 s on 16 vCPUs (AMD EPYC).", "single points in four functionals, with PBE0's charges and bond orders, in the DFT code (21 atoms): 142 s on 16 vCPUs (AMD EPYC).", "PBE0-D3(BJ) relaxations and vibrations, in the DFT code (5 atoms): 2,210 s on 4 vCPUs (AMD EPYC).", "single points in four functionals, with PBE0's charges and bond orders, in the DFT code (5 atoms): 365 s on 4 vCPUs (AMD EPYC).", "PBE0-D3(BJ) relaxations and vibrations, in the DFT code (16 atoms): 40 s on 8 vCPUs (AMD EPYC).", "single points in four functionals, with PBE0's charges and bond orders, in the DFT code (16 atoms): 56 s on 8 vCPUs (AMD EPYC).", "PBE0 single points without and with spin–orbit coupling, in the DFT code (21 atoms): 19 s on 8 vCPUs (AMD EPYC).", "CCSD(T) in a triple-zeta basis, and MP2 in a quadruple-zeta one, in the DFT code (21 atoms): 36 s on one H200.", "PBE0 single points without and with spin–orbit coupling, in the DFT code, 2 runs (5 to 16 atoms): 34 to 65 s each on 4 vCPUs (AMD EPYC).", "CCSD(T) in a triple-zeta basis, and MP2 in a quadruple-zeta one, in the DFT code (5 atoms): 175 s on 8 vCPUs (AMD EPYC).", "CCSD(T) in a triple-zeta basis, and MP2 in a quadruple-zeta one, in the DFT code (16 atoms): 399 s on 16 vCPUs (AMD EPYC).", "PBE0-D3(BJ) single points of the two unrelaxed fragments, in the DFT code (5 atoms): 17 s on 8 vCPUs (AMD EPYC)."]}